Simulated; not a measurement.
{"formula": "AcAg2BS4", "space_group": "I222", "property": "orbital make-up of the electronic states", "method": {"name": "r²SCAN, with Löwdin's projections of the states", "program": "our DFT code", "known_error": "In our tests on 61 crystals, our DFT code and VASP agreed within 0.05 eV on a centre and 1 point on a share nine times in ten, but another choice of orbitals often changes a share by 10 to 60% of itself, and typically moves a centre by 0.1 eV, or by 0.3 for an early metal's d and 0.7 for a metal's p."}, "notes": ["Our DFT code projects the states on free atoms' orbitals, made orthogonal by Löwdin's method, and our own script averages over energy, so counts and shares are approximate.", "A shell's centre is the mean energy of the middle 80% of its filled states, over all its element's atoms, and its marks are the means around their 10% and 90% points. Its count includes its share of the bonds, so a formally empty shell has one too.", "Energies are from the valence-band top, and states are counted down to −12 eV, or −17 for Ac 6d, B 2p and S 3p. A shell may have gaps between its marks, so its centre is a mean and needn't be a level. Weight in a distant band can pull a mark far out, and the centre too.", "The shares of the highest filled and the lowest empty state are means over any states that are degenerate with them. Those within 0.3 eV can differ, since a flatter band nearby can outweigh that state.", "The rest of the states lies in shells that aren't named, such as most elements' outer s, or in no orbital, as between the atoms. Most metals' empty p shells aren't projected on, so their neighbours' counts and shares take in part of that weight.", "The d shell of Ac is wide enough to take in part of the neighbours' states, so its weight in the filled states can be too high.", "The f shell of Ac is empty in the free atom, so its count is mixed in from other states, and its weight in the filled states depends much on the projection.", "r²SCAN puts the empty f levels of Ac too low, so their share of the lowest empty states can be too high.", "The values leave out spin–orbit coupling.", "The remaining notes are on the crystal's structure and ground state.", "r²SCAN puts Cu's and Ag's filled d levels too high, so such a compound's gap is typically 0.6 to 1.1 eV too narrow, and can close."], "values": {"filled_shells": {"Ag 4d": {"electrons_per_atom": 9.8, "centre_eV": -4.55, "lower_mark_eV": -5.8, "upper_mark_eV": -2.8}, "Ac 6d": {"electrons_per_atom": 1.8, "centre_eV": null, "lower_mark_eV": null, "upper_mark_eV": -2.4}, "Ac 5f": {"electrons_per_atom": 0.4, "centre_eV": -3.54, "lower_mark_eV": -6.5, "upper_mark_eV": -1.5}, "B 2p": {"electrons_per_atom": 2.3, "centre_eV": null, "lower_mark_eV": null, "upper_mark_eV": -3.7}, "S 3p": {"electrons_per_atom": 4.6, "centre_eV": -4.16, "lower_mark_eV": -7.1, "upper_mark_eV": -1.7}}, "shares_within_0.3_eV_of_the_valence_band_top_percent": {"S 3p": 72, "Ag 4d": 24, "the rest": 3}, "shares_within_0.3_eV_of_the_conduction_band_bottom_percent": {"Ac 6d": 58, "S 3p": 8, "Ac 5f": 5, "Ag 4d": 3, "B 2p": 1, "the rest": 26}, "shares_of_the_highest_filled_state_percent": {"S 3p": 74, "Ag 4d": 24, "the rest": 2}, "shares_of_the_lowest_empty_state_percent": {"Ac 6d": 61, "S 3p": 7, "Ac 5f": 4, "Ag 4d": 3, "the rest": 26}}, "structure": {"cell": {"a": 6.583, "b": 6.592, "c": 7.433}, "sites": [["Ag", "4i", 0, 0, 0.2382], ["Ac", "2b", 0.5, 0, 0], ["B", "2d", 0, 0.5, 0], ["S", "8k", 0.1742, 0.3272, 0.1436]], "relaxed_in": "r²SCAN", "starting_structure": "a calculated one from the Alexandria database"}, "ground_state": {"method": "r²SCAN", "program": "our DFT code", "energy_above_hull_meV_per_atom": 22, "magnetic_order": "none"}, "notes_on_the_results": {"notes": ["Part of Ac 6d lies far down, among the s bands, which pull its lower mark down to −14.1 eV, and can pull its centre too, which comes out at −5.28 eV, so neither is given as a value.", "Part of B 2p lies far down, among the s bands, which pull its lower mark down to −14.0 eV, and can pull its centre too, which comes out at −8.14 eV, so neither is given as a value."]}, "run_times": {"this_property": ["Our DFT code, r²SCAN single point with density of states (8 atoms, 6×6×6 k-mesh, 12×12×12 k-mesh for the density of states): 32 s on 16 vCPUs (Intel Xeon)."]}}